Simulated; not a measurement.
{"formula": "SiPN3", "space_group": "P2_1", "property": "elastic stiffness", "method": {"name": "r²SCAN, from the stresses under strains of about 1% with the atoms relaxed, at 0 K", "program": "dft", "known_error": "In our tests of r²SCAN on semiconductors and insulators without moments, the bulk modulus was typically 6% from the measured one (167 crystals), and the shear modulus 4%, mostly too high (57)."}, "notes": ["The constants are the independent ones, in Voigt's notation, with x along a and y in the plane of a and b.", "The first three moduli are a polycrystal's, as Hill's means of Reuss's and Voigt's bounds, and they give the sound speeds and the Debye temperature. The hydrostatic bulk modulus is a single crystal's, in the limit of zero pressure. The minimum conductivity is Cahill's estimate of what vibrations alone would carry in the same solid fully disordered, at high temperature, and isn't the crystal's.", "An elastically stable crystal can still have unstable vibrations.", "The remaining notes are on the crystal's structure and ground state.", "The gap in r²SCAN is typically 20 to 30% too narrow, by our tests."], "values": {"bulk_modulus_GPa": 147, "shear_modulus_GPa": 117, "young_modulus_GPa": 277, "poisson_ratio": 0.19, "elastically_stable": true, "elastic_constants_GPa": {"C11": 257, "C12": 29.9, "C13": 77.0, "C22": 371, "C23": 52.5, "C33": 407, "C44": 76.7, "C55": 90.8, "C66": 154, "C15": 3.6, "C25": -2.3, "C35": -1.0, "C46": -6.1}, "density_g_per_cm3": 3.0, "hydrostatic_bulk_modulus_GPa": 144, "bulk_modulus_bounds_GPa": [144, 150], "shear_modulus_bounds_GPa": [111, 123], "universal_anisotropy_index": 0.57, "bulk_over_shear_modulus": 1.26, "young_moduli_along_x_y_z_GPa": [242, 362, 379], "linear_compressibilities_along_x_y_z_per_TPa": [3.16, 2.22, 1.57], "longitudinal_sound_speed_km_per_s": 10.1, "transverse_sound_speed_km_per_s": 6.24, "mean_sound_speed_km_per_s": 6.88, "debye_temperature_K": 916, "minimum_lattice_thermal_conductivity_W_per_m_K": 2.5}, "structure": {"cell": {"a": 5.252, "b": 4.674, "c": 5.253, "beta": 119.66}, "sites": [["Si", "2a", 0.1746, 0, 0.1754], ["P", "2a", 0.4921, 0.4924, 0.1643], ["N", "2a", 0.1667, 0.3537, 0.0698], ["N", "2a", 0.273, 0.9318, 0.5176], ["N", "2a", 0.4145, 0.8385, 0.0685]], "relaxed_in": "r²SCAN", "starting_structure": "a calculated one from the Materials Project"}, "ground_state": {"method": "r²SCAN", "program": "dft", "energy_above_hull_meV_per_atom": 10, "magnetic_order": "none"}, "run_times": {"this_property": ["r²SCAN relaxation in a fixed cell for the elastic constants, 8 runs (10 atoms, 180 k-points): from 5 s (1 step) to 11 s (5 steps) on 16 vCPUs (AMD EPYC), summing to 68 s.", "r²SCAN relaxation in a fixed cell for the elastic constants (10 atoms, 180 k-points, 6 steps): 23 s on 4 vCPUs (Intel Xeon 6975P-C).", "Together these used 20 vCPU-minutes."]}}